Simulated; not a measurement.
{"series": "Core levels after a step on β-Si₃N₄(0001) with 6.0 NH₂ and 6.0 NH per nm²: first HfCl₄ binds at N–H and loses Cl as HCl; then NH₃ replaces the grafted group's Cl with NH₂, releasing HCl (three times); and in this step MCl₃ binds at the grafted group's N–H and loses Cl as HCl", "what_changes": "the central atom M", "about": "These values are gathered from the members' own records, and the series may have further members that aren't given here. A pair of members is compared in the methods that have both. The methods disagree on it if two put it in opposite orders, each by more than any stated margin, and it's otherwise too close to tell if one is within that margin. Signs are counted likewise. A percentage is null where the mean size is within the margin. Agreement between methods doesn't show that they're right.", "quantities": [{"quantity": "Hf 4f7/2 binding energy from the clean face's vacuum level, in eV", "methods_and_checks": ["Plane-wave PAW DFT in VASP 6.6.1, as the difference of total energies with and without a core hole, corrected on a surface for the hole's periodic images. Each functional takes the same structure, which r²SCAN+rVV10 in our DFT code relaxed, mostly from a learned potential's proposal. Each element's binding energies are tied to one measured line, so the functionals' agreement on their size shows little, and it's their changes between members that test them. The runs have a frozen core, and on our test molecules r²SCAN's 2p shifts of Al, Si, P and S were on average 6 to 7% larger than all-electron PySCF's, by up to 0.6 eV, and some metals' were off by as large a share or more. A small shift whose initial- and final-state parts nearly cancel can be off by a larger one. A member with unlike atoms of an element gives the sort that its note names. Unless the quantity names an element, that atom can be of another element from one member to the next, as the one that binds comes first. Outside metals each face has its own zero, its vacuum level, so a change of binding energy between faces includes that of their potentials, and spectra wouldn't show it as it stands. Members can differ in their site and coverage, and their own records have the known errors."], "members": [{"member": "Al (monomer)", "note": "4f7/2 of Hf in AlCl2H6HfN3, bonded to 3 N, and to 4 N of the surface; its sort is unchecked against measurements", "r²SCAN": 19.7, "HSE06": 19.66, "PBEsol": 19.32}, {"member": "B", "note": "4f7/2 of Hf in BCl2H6HfN3, bonded to 3 N, and to 4 N of the surface; its sort is unchecked against measurements", "r²SCAN": 19.72, "HSE06": 19.69, "PBEsol": 19.34}], "agreement": {"margin": 0.1, "all methods": {"on_each_member's_sign": {"agree": 2, "disagree": 0}, "on_each_pair's_order": {"agree": 0, "disagree": 0, "too_close_to_tell": 1}}, "HSE06 against r²SCAN": {"on_each_member's_sign": {"agree": 2, "disagree": 0}, "on_each_pair's_order": {"agree": 0, "disagree": 0, "too_close_to_tell": 1}, "mean_difference": -0.035, "mean_absolute_difference_as_percent_of_the_mean_size": 0.2, "mean_absolute_difference_in_changes_between_members_as_percent_of_their_mean_size": null}, "PBEsol against r²SCAN": {"on_each_member's_sign": {"agree": 2, "disagree": 0}, "on_each_pair's_order": {"agree": 0, "disagree": 0, "too_close_to_tell": 1}, "mean_difference": -0.38, "mean_absolute_difference_as_percent_of_the_mean_size": 1.9, "mean_absolute_difference_in_changes_between_members_as_percent_of_their_mean_size": null}}}, {"quantity": "Cl 2p3/2 binding energy from the clean face's vacuum level, in eV", "methods_and_checks": ["Plane-wave PAW DFT in VASP 6.6.1, as the difference of total energies with and without a core hole, corrected on a surface for the hole's periodic images. Each functional takes the same structure, which r²SCAN+rVV10 in our DFT code relaxed, mostly from a learned potential's proposal. Each element's binding energies are tied to one measured line, so the functionals' agreement on their size shows little, and it's their changes between members that test them. The runs have a frozen core, and on our test molecules r²SCAN's 2p shifts of Al, Si, P and S were on average 6 to 7% larger than all-electron PySCF's, by up to 0.6 eV, and some metals' were off by as large a share or more. A small shift whose initial- and final-state parts nearly cancel can be off by a larger one. A member with unlike atoms of an element gives the sort that its note names. Unless the quantity names an element, that atom can be of another element from one member to the next, as the one that binds comes first. Outside metals each face has its own zero, its vacuum level, so a change of binding energy between faces includes that of their potentials, and spectra wouldn't show it as it stands. Members can differ in their site and coverage, and their own records have the known errors."], "members": [{"member": "Al (monomer)", "note": "2p3/2 of Cl in AlCl2H6HfN3, bonded to Al; its sort is unchecked against measurements", "r²SCAN": 203.25, "HSE06": 203.24, "PBEsol": 203.24}, {"member": "B", "note": "2p3/2 of Cl in BCl2H6HfN3, bonded to B; its sort is unchecked against measurements", "r²SCAN": 202.94, "HSE06": 202.95, "PBEsol": 202.98}], "agreement": {"margin": 0.1, "all methods": {"on_each_member's_sign": {"agree": 2, "disagree": 0}, "on_each_pair's_order": {"agree": 1, "disagree": 0}}, "HSE06 against r²SCAN": {"on_each_member's_sign": {"agree": 2, "disagree": 0}, "on_each_pair's_order": {"agree": 1, "disagree": 0}, "mean_difference": 0.0, "mean_absolute_difference_as_percent_of_the_mean_size": 0.0, "mean_absolute_difference_in_changes_between_members_as_percent_of_their_mean_size": 6.5}, "PBEsol against r²SCAN": {"on_each_member's_sign": {"agree": 2, "disagree": 0}, "on_each_pair's_order": {"agree": 1, "disagree": 0}, "mean_difference": 0.015, "mean_absolute_difference_as_percent_of_the_mean_size": 0.0, "mean_absolute_difference_in_changes_between_members_as_percent_of_their_mean_size": 16.1}}}, {"quantity": "N 1s binding energy from the clean face's vacuum level, in eV", "methods_and_checks": ["Plane-wave PAW DFT in VASP 6.6.1, as the difference of total energies with and without a core hole, corrected on a surface for the hole's periodic images. Each functional takes the same structure, which r²SCAN+rVV10 in our DFT code relaxed, mostly from a learned potential's proposal. Each element's binding energies are tied to one measured line, so the functionals' agreement on their size shows little, and it's their changes between members that test them. The runs have a frozen core, and on our test molecules r²SCAN's 2p shifts of Al, Si, P and S were on average 6 to 7% larger than all-electron PySCF's, by up to 0.6 eV, and some metals' were off by as large a share or more. A small shift whose initial- and final-state parts nearly cancel can be off by a larger one. A member with unlike atoms of an element gives the sort that its note names. Unless the quantity names an element, that atom can be of another element from one member to the next, as the one that binds comes first. Outside metals each face has its own zero, its vacuum level, so a change of binding energy between faces includes that of their potentials, and spectra wouldn't show it as it stands. Members can differ in their site and coverage, and their own records have the known errors."], "members": [{"member": "Al (monomer)", "note": "1s of N in AlCl2H6HfN3, bonded to 2 H, Al and Hf; its sort is unchecked against measurements", "r²SCAN": 402.48, "HSE06": 402.51, "PBEsol": 402.48}, {"member": "B", "note": "1s of N in BCl2H6HfN3, bonded to 2 H, B and Hf; its sort is unchecked against measurements", "r²SCAN": 402.7, "HSE06": 402.74, "PBEsol": 402.72}], "agreement": {"margin": 0.1, "all methods": {"on_each_member's_sign": {"agree": 2, "disagree": 0}, "on_each_pair's_order": {"agree": 1, "disagree": 0}}, "HSE06 against r²SCAN": {"on_each_member's_sign": {"agree": 2, "disagree": 0}, "on_each_pair's_order": {"agree": 1, "disagree": 0}, "mean_difference": 0.035, "mean_absolute_difference_as_percent_of_the_mean_size": 0.0, "mean_absolute_difference_in_changes_between_members_as_percent_of_their_mean_size": 4.5}, "PBEsol against r²SCAN": {"on_each_member's_sign": {"agree": 2, "disagree": 0}, "on_each_pair's_order": {"agree": 1, "disagree": 0}, "mean_difference": 0.01, "mean_absolute_difference_as_percent_of_the_mean_size": 0.0, "mean_absolute_difference_in_changes_between_members_as_percent_of_their_mean_size": 9.1}}}, {"quantity": "shift from the substrate's own line, of a surface atom that the species has changed, in eV", "methods_and_checks": ["Plane-wave PAW DFT in VASP 6.6.1, as the difference of total energies with and without a core hole, corrected on a surface for the hole's periodic images. Each functional takes the same structure, which r²SCAN+rVV10 in our DFT code relaxed, mostly from a learned potential's proposal. Each element's binding energies are tied to one measured line, so the functionals' agreement on their size shows little, and it's their changes between members that test them. The runs have a frozen core, and on our test molecules r²SCAN's 2p shifts of Al, Si, P and S were on average 6 to 7% larger than all-electron PySCF's, by up to 0.6 eV, and some metals' were off by as large a share or more. A small shift whose initial- and final-state parts nearly cancel can be off by a larger one. A member with unlike atoms of an element gives the sort that its note names. Unless the quantity names an element, that atom can be of another element from one member to the next, as the one that binds comes first. Outside metals each face has its own zero, its vacuum level, so a change of binding energy between faces includes that of their potentials, and spectra wouldn't show it as it stands. Members can differ in their site and coverage, and their own records have the known errors."], "members": [{"member": "Al (monomer)", "note": "1s of surface N bonded to 2 Si, and to Hf of the species; its sort is unchecked against measurements", "r²SCAN": -0.81, "HSE06": -0.77, "PBEsol": -0.74}, {"member": "B", "note": "1s of surface N bonded to 2 Si, and to Hf of the species; its sort is unchecked against measurements", "r²SCAN": -0.89, "HSE06": -0.86, "PBEsol": -0.82}], "agreement": {"margin": 0.1, "all methods": {"on_each_member's_sign": {"agree": 2, "disagree": 0}, "on_each_pair's_order": {"agree": 0, "disagree": 0, "too_close_to_tell": 1}}, "HSE06 against r²SCAN": {"on_each_member's_sign": {"agree": 2, "disagree": 0}, "on_each_pair's_order": {"agree": 0, "disagree": 0, "too_close_to_tell": 1}, "mean_difference": 0.035, "mean_absolute_difference_as_percent_of_the_mean_size": 4.1, "mean_absolute_difference_in_changes_between_members_as_percent_of_their_mean_size": null}, "PBEsol against r²SCAN": {"on_each_member's_sign": {"agree": 2, "disagree": 0}, "on_each_pair's_order": {"agree": 0, "disagree": 0, "too_close_to_tell": 1}, "mean_difference": 0.07, "mean_absolute_difference_as_percent_of_the_mean_size": 8.2, "mean_absolute_difference_in_changes_between_members_as_percent_of_their_mean_size": null}}}]}